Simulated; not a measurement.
{"formula": "C14H20Cl2N2Na2O7S2", "space_group": "C2", "property": "piezoelectric response", "method": {"name": "r²SCAN+rVV10, from the Berry phases and stresses of strained cells, the Born charges and the vibrations at Γ, at 0 K, with the response to a field in r²SCAN", "program": "dft", "known_error": "In our tests of r²SCAN on three crystals like wurtzite, d₃₃ was 2 to 20% from the measured one, and a soft crystal's coefficients, or those whose electrons' and atoms' parts largely cancel, can be much further off."}, "notes": ["The H nuclei's zero-point motion is left out, and can change the response greatly where a hydrogen bond is short or a group of atoms turns easily.", "The coefficients are the independent ones of one domain, in Voigt's notation, with x along a and y in the plane of a and b. e is for a held strain, and d for a free crystal. Both change sign in the inverted crystal.", "The remaining notes are on the crystal's structure and ground state.", "The gap in r²SCAN+rVV10 is typically 20 to 30% too narrow, by our tests."], "caution": "Some of these results are doubtful; see the notes after them.", "structure": {"cell": {"a": 10.746, "b": 6.477, "c": 14.363, "beta": 100.43}, "sites": [["Na", "4c", 0.1442, -0.002, 0.9748], ["C", "4c", 0.0427, 0.8678, 0.6962], ["C", "4c", 0.0972, 0.8837, 0.3361], ["C", "4c", 0.1398, 0.4165, 0.5971], ["C", "4c", 0.146, 0.9651, 0.4252], ["C", "4c", 0.1854, 0.8204, 0.2805], ["C", "4c", 0.1851, 0.3377, 0.6866], ["C", "4c", 0.2247, 0.4803, 0.5407], ["O", "2a", 0, 0.2732, 0], ["O", "4c", 0.0593, 0.8691, 0.1061], ["O", "4c", 0.2068, 0.6738, 0.9093], ["O", "4c", 0.2457, 0.1625, 0.8666], ["N", "4c", 0.0422, 0.529, 0.1683], ["H", "4c", 0.0165, 0.3663, 0.0546], ["H", "4c", 0.0385, 0.4295, 0.5734], ["H", "4c", 0.071, 0.7079, 0.7114], ["H", "4c", 0.0739, 0.955, 0.7612], ["H", "4c", 0.0929, 0.9259, 0.6421], ["H", "4c", 0.0803, 0.0181, 0.469], ["H", "4c", 0.1202, 0.2902, 0.7318], ["H", "4c", 0.1278, 0.6098, 0.8774], ["H", "4c", 0.1916, 0.5422, 0.4704], ["H", "4c", 0.2527, 0.7074, 0.8591], ["S", "4c", 0.1374, 0.7171, 0.1648], ["Cl", "4c", 0.1159, 0.3354, 0.2445]], "relaxed_in": "r²SCAN+rVV10", "starting_structure": "a measured one from the Crystallography Open Database"}, "values": {"largest_longitudinal_e_C_per_m2": 0.07, "largest_longitudinal_d_pC_per_N": 4.1, "largest_shear_d_pC_per_N": 7.5, "size_of_hydrostatic_d_pC_per_N": 0.3, "largest_longitudinal_g_mV_m_per_N": 121, "largest_thickness_coupling_k2_percent": 0.5, "largest_shear_thickness_coupling_k2_percent": 1.1, "largest_clamped_film_e31f_C_per_m2": 0.09, "largest_harvesting_figure_GPa": 0.24, "e_C_per_m2": {"e14": 0.0, "e16": 0.02, "e21": 0.08, "e22": -0.02, "e23": -0.05, "e25": -0.03, "e34": -0.05, "e36": 0.01}, "d_pC_per_N": {"d14": 0.1, "d16": 2.3, "d21": 3.8, "d22": -0.4, "d23": -3.7, "d25": -0.7, "d34": -6.8, "d36": 1.8}, "elastic_constants_GPa": {"C11": 33.4, "C12": 10.1, "C13": 11.9, "C22": 30.6, "C23": 12.8, "C33": 24.0, "C44": 8.2, "C55": 13.2, "C66": 6.7, "C15": 0.9, "C25": -0.6, "C35": 5.6, "C46": 0.3}}, "ground_state": {"method": "r²SCAN+rVV10", "program": "dft", "energy_above_hull_meV_per_atom": 270, "magnetic_order": "none"}, "notes_on_the_results": {"notes": ["The longitudinal e is largest in size along (x, y, z) = (0.04, 0.62, 0.79), at −0.07 C/m². Of that, −0.07 comes from the electrons with the atoms held, and 0.00 from the atoms' shifts.", "A plate's most nearly longitudinal thickness vibration has a coupling k² of up to 0.5%, with the plate's normal along (x, y, z) = (−0.08, 0.56, 0.83). Along it, the static permittivity with the cell held is 3.8, and the stiffness against stretching is 26 GPa. A shear thickness vibration's k² is up to 1.1%, with the normal along (x, y, z) = (−0.13, 0.00, 0.99). Its motion is along (x, y, z) = (0.00, 1.00, 0.00), with an e of 0.06 C/m² in size and a stiffness at zero field of 8.1 GPa. The static permittivity along that normal is 3.7.", "In a film that its substrate holds in the plane, the transverse coefficient e₃₁,f, which is the charge on its faces for a stretch in the plane, is up to 0.09 C/m² in size, with the film's normal along (x, y, z) = (0.00, 0.89, 0.45). With that normal, e₃₁,f is +0.09 C/m² for a stretch along (x, y, z) = (0.99, 0.06, −0.12), against −0.01 for one across that. Of the +0.09, +0.06 comes from the electrons with the atoms held, and +0.03 from the atoms' shifts. The harvesting figure e₃₁,f²/ε is up to 0.24 GPa, with the normal along (x, y, z) = (0.00, 0.88, 0.47), where the film's relative permittivity is 3.9.", "In size, the largest longitudinal d is 4.1 pC/N, along (x, y, z) = (−0.03, 0.59, 0.81). The largest voltage coefficient g of a plate with electrodes on its faces, which is d over the free crystal's permittivity, both along its normal, is 121 mV m/N, along (x, y, z) = (−0.05, 0.58, 0.81). The largest shear coefficient of any cut is 7.5 pC/N in size, with the field along b, and the shear in the plane normal to the field. The hydrostatic coefficient, which is the polarisation that an equal pressure on all sides gives, is 0.3 pC/N in size. For a field along the polar axis, in whichever sense gives the larger result, the least of the three principal strain coefficients is −3.7 pC/N.", "No total e here reaches 0.1 C/m², and two programs' values can differ by 0.02 C/m², so e and the figures that follow from it are rough.", "The remaining notes are on the crystal's structure and ground state.", "Its volume ends 5% smaller than in the measured structure from which it began. The calculation leaves out thermal and zero-point expansion."]}, "run_times": {"this_property": ["r²SCAN+rVV10 finite-difference Γ-point phonons with their ground state (49 atoms, 24 k-points): 18 min on 16 vCPUs (Intel Xeon).", "r²SCAN DFPT permittivity and Born charges with their ground state (49 atoms, 24 k-points, further k-points of its own for the field's response): 44 s on 16 vCPUs (Intel Xeon).", "r²SCAN+rVV10 single point with Berry-phase polarisation, 9 runs (49 atoms, 32 k-points): 10 to 18 s each on 16 vCPUs, summing to 2.2 min.", "Together these used 5.5 vCPU-hours."]}}